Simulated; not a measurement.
{"formula": "Sr4BiNTe", "space_group": "I4mm", "property": "second-order optical susceptibility", "method": {"name": "r²SCAN perturbation theory to third order, for the electrons at low frequency with the ions held, on the structure from r²SCAN+rVV10", "program": "The DFT code, with our own scripts for the figures over directions", "known_error": "In our tests on CdTe, ZnGeP₂, GaAs and ZnO, whose gaps in r²SCAN are under 1.5 eV, the largest entries were 1.2, 1.2, 1.35 and 3.2 times those measured with infrared light (ZnO's by Zu et al., arXiv:2304.14532), and a smaller entry was far rougher."}, "notes": ["The response has local fields but no excitons, and keeps r²SCAN's own gap, which is about 1.0 eV on its k-mesh, though a mesh can miss the band edges.", "d is half of χ⁽²⁾, in Voigt's notation with x, y and z along a, b and c. Symmetry, and Kleinman's at low frequency, gives the entries that aren't listed, and all change sign in the inverted crystal.", "A powder's d is Kurtz and Perry's root mean square over orientations, which ignores phase matching. The largest d is a size, without its sign.", "If spin–orbit coupling, which this response leaves out, makes the real gap narrower than r²SCAN's is without it, the electrons' response is probably larger, and if it closes or inverts the gap these values don't hold.", "Where a cation has a lone pair, as Pb, Bi and Sn can, r²SCAN can greatly overstate the polar distortion, as it did in PbTiO₃ and Sn₂P₂S₆.", "The tests that give the known error had no compound of Bi.", "The remaining notes are on the crystal's structure and ground state.", "Without spin–orbit coupling, the gap in r²SCAN+rVV10 of a compound of Pb, Bi or Po can be far wider than the real one, as it is in PbTe and Bi₂Te₃.", "With spin–orbit coupling a gap in r²SCAN+rVV10 is usually too narrow, so it needn't be nearer the real one than the gap without."], "values": {"powder_d_pm_per_V": 16.7, "largest_d_with_pump_and_harmonic_polarised_alike_pm_per_V": 20.0, "light_polarised_for_that_d": "at θ = 46° from z, at any φ", "d_pm_per_V": {"d31": 14.4, "d33": 13.4}, "refractive_indices_for_light_polarised": {"across c": 2.722, "along c": 2.613}, "miller_ratio_pm_per_V": 0.07}, "structure": {"cell": {"a": 5.073, "c": 17.073}, "sites": [["Sr", "2a", 0, 0, 0], ["Sr", "2a", 0, 0, 0.3198], ["Sr", "4b", 0, 0.5, 0.1603], ["Bi", "2a", 0, 0, 0.8003], ["N", "2a", 0, 0, 0.1457], ["Te", "2a", 0, 0, 0.5173]], "relaxed_in": "r²SCAN+rVV10", "starting_structure": "a calculated one, made by putting other elements into a structure from the Materials Project or the Crystallography Open Database and relaxing it with the learned potential PET-OMat"}, "ground_state": {"method": "r²SCAN+rVV10", "program": "dft", "energy_above_hull_meV_per_atom": 31, "magnetic_order": "none"}, "notes_on_the_results": {"notes": ["Miller's ratio is the powder's d over the cube of the mean linear susceptibility. The run bounds its own numerical error at 0.04 pm/V in an entry of d."]}, "run_times": {"this_property": ["r²SCAN DFPT Raman tensors and χ⁽²⁾ with their ground state (7 atoms, 5×5×5 k-mesh, 12×12×12 k-mesh for the density and further k-points of its own for the field's response): 4.3 min on 16 vCPUs (Intel Xeon)."]}}